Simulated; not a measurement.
{"formula": "RbBaYCl6", "space_group": "P-31c", "property": "orbital make-up of the electronic states", "method": {"name": "r²SCAN+rVV10, with Löwdin's projections of the states", "program": "our DFT code", "known_error": "In our tests on 61 crystals, our DFT code and VASP agreed within 0.05 eV on a centre and 1 point on a share nine times in ten, but another choice of orbitals often changes a share by 10 to 60% of itself, and typically moves a centre by 0.1 eV, or by 0.3 for an early metal's d and 0.7 for a metal's p."}, "notes": ["Our DFT code projects the states on free atoms' orbitals, made orthogonal by Löwdin's method, and our own script averages over energy, so counts and shares are approximate.", "A shell's centre is the mean energy of the middle 80% of its filled states, over all its element's atoms, and its marks are the means around their 10% and 90% points. Its count includes its share of the bonds, so a formally empty shell has one too.", "Energies are from the valence-band top, and states are counted down to −17 eV. A shell may have gaps between its marks, so its centre is a mean and needn't be a level. Weight in a distant band can pull a mark far out, and the centre too.", "The shares of the highest filled and the lowest empty state are means over any states that are degenerate with them. Those within 0.3 eV can differ, since a flatter band nearby can outweigh that state.", "The rest of the states lies in shells that aren't named, such as most elements' outer s, or in no orbital, as between the atoms. Most metals' empty p shells aren't projected on, so their neighbours' counts and shares take in part of that weight.", "The empty d shell of Ba is projected on for the shares, and not for the counts.", "The d shells of Ba and Y are wide enough to take in part of the neighbours' states, so their weight in the filled states can be too high.", "These states are calculated without spin–orbit coupling, which would split Ba 5p and Rb 4p.", "The remaining notes are on the crystal's structure and ground state.", "The gap of a halide in r²SCAN+rVV10 is typically 25 to 35% too narrow, by our tests."], "values": {"filled_shells": {"Rb 4p": {"electrons_per_atom": 6.0, "centre_eV": -8.15, "lower_mark_eV": -8.2, "upper_mark_eV": -8.1}, "Ba 5p": {"electrons_per_atom": 6.0, "centre_eV": -10.34, "lower_mark_eV": -10.9, "upper_mark_eV": -10.3}, "Y 4d": {"electrons_per_atom": 1.6, "centre_eV": null, "lower_mark_eV": null, "upper_mark_eV": -1.1}, "Cl 3p": {"electrons_per_atom": 5.6, "centre_eV": -0.93, "lower_mark_eV": -1.7, "upper_mark_eV": -0.2}}, "shares_within_0.3_eV_of_the_valence_band_top_percent": {"Cl 3p": 98, "Ba 5d": 1, "the rest": 1}, "shares_within_0.3_eV_of_the_conduction_band_bottom_percent": {"Y 4d": 74, "Cl 3p": 9, "Ba 5d": 7, "the rest": 9}, "shares_of_the_highest_filled_state_percent": {"Cl 3p": 99, "the rest": 1}, "shares_of_the_lowest_empty_state_percent": {"Y 4d": 66, "Ba 5d": 16, "Cl 3p": 9, "the rest": 10}}, "structure": {"cell": {"a": 7.643, "c": 12.353}, "sites": [["Rb", "2b", 0, 0, 0], ["Ba", "2c", "1/3", "2/3", 0.25], ["Y", "2d", "2/3", "1/3", 0.25], ["Cl", "12i", 0.0415, 0.3883, 0.6293]], "relaxed_in": "r²SCAN+rVV10", "starting_structure": "a calculated one from the Alexandria database"}, "ground_state": {"method": "r²SCAN+rVV10", "program": "our DFT code", "energy_above_hull_meV_per_atom": 82, "magnetic_order": "none"}, "notes_on_the_results": {"notes": ["Part of Y 4d lies far down, among the s bands, which pull its lower mark down to −13.2 eV, and can pull its centre too, which comes out at −3.00 eV, so neither is given as a value.", "The highest energy at which Rb 4p holds most of the states is −8.11 eV, and the next band begins 5.95 eV above that. The highest energy at which Ba 5p holds most of the states is −10.26 eV, and the next band begins 2.05 eV above that."]}, "run_times": {"this_property": ["Our DFT code, r²SCAN+rVV10 single point with density of states, 2 runs (18 atoms, 48 k-points, 405-point k-mesh for the density of states): 36 to 43 s each on 16 vCPUs (Intel Xeon).", "Of these, the runs added for the analysis of the shells (methods run: r²SCAN+rVV10) used 9.6 vCPU-minutes.", "Of these, the runs added for the analysis of the band edges (methods run: r²SCAN+rVV10) used 11 vCPU-minutes.", "A calculation may also rest on runs that weren't added for it."]}}